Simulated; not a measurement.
{"formula": "K3NaBe2F8", "space_group": "P-3m1", "property": "relaxed structure and formation energy", "method": {"name": "r²SCAN", "program": "dft", "known_error": "On oxides and halides in our tests, it missed measured formation enthalpies by 0.07 eV per atom and volumes by 1% on average. Its competing phases and elements may have used any of our builds. Put on one zero, their energies agreed within 0.13 meV per atom in nine of ten, but about one magnetic run in fifty ended in another state."}, "notes": ["A learned potential took the relaxation's first steps, and DFT finished it. No distortion of lower symmetry was looked for, except any that an order of spins or orbitals brings, so the crystal may be unstable against one.", "The hull is built from a list of measured and predicted phases of these elements, in the same method. Most of those were relaxed by a learned potential and then loosely by DFT, which in a few left the potential's cell as it was.", "A label such as K1 counts that element's sites, in the structure's order.", "The formation energy is relative to bcc K, bcc Na, hcp Be and F₂ molecules.", "Our list of phases has no other structure of this formula, so none was compared.", "The relaxed crystal is itself among the listed phases, one from the Materials Project.", "The gap of a halide in r²SCAN is typically 25 to 35% too narrow, by our tests."], "values": {"formation_energy_eV_per_atom": -3.308, "energy_above_hull_meV_per_atom": 0, "cohesive_energy_eV_per_atom": 4.61, "band_gap_eV": 7.94, "gap_is_direct": false, "least_direct_gap_eV": 8.01, "density_g_per_cm3": 2.68, "volume_Å3_per_atom": 13.71, "magnetic_order": "none", "dimensions_of_bonding": 3, "is_polar": false, "nearest_neighbours_Å": {"Be–F": 1.51, "Na–F": 2.23, "K–F": 2.51}, "neighbours": {"K1": "12 F (6 at 2.83 and 6 at 3.22 Å)", "K2": "10 F (1 at 2.51, 6 at 2.80 and 3 at 2.92 Å)", "Na": "6 F at 2.23 Å [NaF₆ octahedron, angles 87 to 93°]", "Be": "4 F (1 at 1.51 and 3 at 1.57 Å) [BeF₄ tetrahedron]", "F1": "1 Be at 1.51 Å and 4 K (1 at 2.51 and 3 at 3.22 Å)", "F2": "1 Be at 1.57 Å, 1 Na at 2.23 Å and 4 K (2 at 2.80, 1 at 2.83 and 1 at 2.92 Å)"}, "shortest_distances_of_other_pairs_Å": {"K–Be": 3.13, "K–Na": 3.42, "Na–Be": 3.76, "K–K": 3.98}, "lowest_mixture_of_other_formulas": [{"formula": "K2BeF4", "space_group": "Pnma", "share_of_atoms": 0.75, "formation_energy_eV_per_atom": -3.322, "structure_is_from": "the Materials Project"}, {"formula": "Na2BeF4", "space_group": "Pnma", "share_of_atoms": 0.25, "formation_energy_eV_per_atom": -3.252, "structure_is_from": "the Materials Project"}], "energy_above_that_mixture_meV_per_atom": -3}, "structure": {"cell": {"a": 5.572, "c": 7.141}, "sites": [["K", "1a", 0, 0, 0], ["K", "2d", "1/3", "2/3", 0.3356], ["Na", "1b", 0, 0, 0.5], ["Be", "2d", "1/3", "2/3", 0.7736], ["F", "2d", "1/3", "2/3", 0.9848], ["F", "6i", 0.1831, 0.8169, 0.6903]], "relaxed_in": "r²SCAN", "before_relaxation": {"source": "a calculated one from the Materials Project", "space_group": "P-3m1", "cell": {"a": 5.676, "c": 7.364}, "sites": [["K", "1a", 0, 0, 0], ["K", "2d", "1/3", "2/3", 0.3231], ["Na", "1b", 0, 0, 0.5], ["Be", "2d", "1/3", "2/3", 0.7688], ["F", "2d", "1/3", "2/3", 0.9754], ["F", "6i", 0.1836, 0.8164, 0.6896]]}}, "notes_on_the_results": {"notes": ["Through its 6 F, Na shares corners with 6 Be. Through its 4 F, Be shares corners with 3 Na. That count leaves out K.", "No moments survive from a start with parallel spins.", "The band gap is indirect, from K to Γ. The least direct gap lies at Γ."]}, "run_times": {"relaxation_and_ground_state": ["The learned potential PET-MAD, first guess at the structure, which DFT may not use (14 atoms): 14 s on 4 vCPUs (AMD EPYC).", "r²SCAN single point, 2 runs (14 atoms): 13 s (4×4×4 k-mesh, spin-polarised) and 15 s (243 k-points) on 4 vCPUs (Intel Xeon).", "r²SCAN relaxation (14 atoms, 4×4×4 k-mesh, 5 steps): 14 s on 4 vCPUs (Intel Xeon).", "r²SCAN single point with band energies, 2 runs (14 atoms, 4×4×4 k-mesh): 9 s (bands at 7 k-points) and 14 s (bands at 39 k-points) on 4 vCPUs (Intel Xeon).", "Together these used 5.3 vCPU-minutes."]}}